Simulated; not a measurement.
{"formula": "NbMn3Ga2C2", "space_group": "P3m1", "property": "relaxed structure and formation energy", "method": {"name": "r²SCAN", "program": "dft", "known_error": "On magnetic metals in our tests, it missed measured formation enthalpies by 0.08 eV per atom and volumes by 2% on average. Its competing phases and elements may have used any of our builds. Put on one zero, their energies agreed within 0.13 meV per atom in nine of ten, but about one magnetic run in fifty ended in another state."}, "notes": ["A learned potential took the relaxation's first steps, and DFT finished it. No distortion of lower symmetry was looked for, except any that an order of spins or orbitals brings, so the crystal may be unstable against one.", "The hull is built from a list of measured and predicted phases of these elements, in the same method. Most of those were relaxed by a learned potential and then loosely by DFT, which in a few left the potential's cell as it was.", "In our tests the cohesive energies of 22 transition metals missed by 0.4 eV per atom on average, and a compound carries its elements' errors in proportion.", "The states at the Fermi level are averaged over about 0.1 eV.", "A label such as Mn1 counts that element's sites, in the structure's order.", "Our list of phases has no other structure of this formula, so none was compared.", "r²SCAN can give a metal moments that are too large, or that the real one lacks, and can choose the wrong order."], "caution": "Some of these results are doubtful; see the notes after them.", "values": {"formation_energy_eV_per_atom": -0.233, "energy_above_hull_meV_per_atom": 72, "cohesive_energy_eV_per_atom": 4.86, "band_gap_eV": 0.0, "states_at_fermi_level_per_eV_per_atom": 0.26, "unenhanced_sommerfeld_coefficient_mJ_per_K2_per_mol_of_atoms": 0.61, "density_g_per_cm3": 7.1, "volume_Å3_per_atom": 12.32, "magnetic_order": "antiferromagnetic", "kind_of_order_is_decided_in_this_method": false, "net_moment_μB_per_formula_unit": 0.0, "dimensions_of_bonding": 3, "is_polar": true, "nearest_neighbours_Å": {"Mn–C": 2.01, "Nb–C": 2.15, "Mn–Ga": 2.66}, "neighbours": {"Nb": "3 C at 2.15 Å, 3 Ga at 2.82 Å, 3 Mn at 2.90 Å and 6 Nb at 2.99 Å", "Mn1 and Mn2": "3 C at 2.01 Å, 9 Mn at 2.68 to 2.99 Å and 3 Ga at 2.67 to 2.68 Å", "Mn3": "3 C at 2.02 Å, 3 Ga at 2.66 Å, 3 Nb at 2.90 Å and 6 Mn at 2.99 Å", "Ga1": "6 Mn (3 at 2.66 and 3 at 2.67 Å) and 6 Ga at 2.99 Å [anticuboctahedron]", "Ga2": "3 Mn at 2.68 Å, 3 Nb at 2.82 Å and 6 Ga at 2.99 Å [anticuboctahedron]", "C1": "6 Mn at 2.01 Å [CMn₆ octahedron, angles 84 to 96°]", "C2": "3 Mn at 2.02 Å and 3 Nb at 2.15 Å [CMn₃Nb₃ octahedron, angles 88 to 95°]"}, "lowest_mixture_of_other_formulas": [{"formula": "Mn2GaC", "space_group": "P6_3/mmc", "share_of_atoms": 0.5, "formation_energy_eV_per_atom": -0.173, "structure_is_by_analogy": true}, {"formula": "MnGa", "space_group": "P4/mmm", "share_of_atoms": 0.25, "formation_energy_eV_per_atom": -0.236, "structure_is_from": "the Materials Project"}, {"formula": "Nb6C5", "space_group": "C2/m", "share_of_atoms": 0.229, "formation_energy_eV_per_atom": -0.699, "structure_is_from": "the Materials Project"}, {"formula": "C", "share_of_atoms": 0.021}], "energy_above_that_mixture_meV_per_atom": 72}, "structure": {"cell": {"a": 2.99, "c": 12.725}, "sites": [["Nb", "1a", 0, 0, 0], ["Mn", "1a", 0, 0, 0.3363], ["Mn", "1b", "1/3", "2/3", 0.4976], ["Mn", "1b", "1/3", "2/3", 0.8169], ["Ga", "1a", 0, 0, 0.6578], ["Ga", "1b", "1/3", "2/3", 0.1749], ["C", "1c", "2/3", "1/3", 0.4168], ["C", "1c", "2/3", "1/3", 0.8994]], "relaxed_in": "r²SCAN", "before_relaxation": {"source": "a calculated one from the Open Quantum Materials Database", "space_group": "P3m1", "cell": {"a": 2.99, "c": 12.53}, "sites": [["Nb", "1a", 0, 0, 0], ["Mn", "1a", 0, 0, 0.3414], ["Mn", "1b", "1/3", "2/3", 0.4992], ["Mn", "1b", "1/3", "2/3", 0.8211], ["Ga", "1a", 0, 0, 0.6603], ["Ga", "1b", "1/3", "2/3", 0.1797], ["C", "1c", "2/3", "1/3", 0.4198], ["C", "1c", "2/3", "1/3", 0.8906]]}}, "notes_on_the_results": {"notes": ["Through its 3 C, Nb shares edges with 3 Mn, and corners with 6 Nb (Nb–C–Nb 88°) and 3 Mn. Through their 3 C, Mn1 and Mn2 each share edges with 3 Mn, and corners with 9 Mn (Mn–C–Mn 96 to 180°). Through its 3 C, Mn3 shares edges with 3 Nb, and corners with 3 Nb and 6 Mn (Mn–C–Mn 95°). That count leaves out Ga.", "The formation energy is relative to bcc Nb, antiferromagnetic δ-Mn (lower in r²SCAN than its usual form), α-Ga and graphite.", "The magnetic order is undecided, since the lowest states are too close to rank with confidence.", "Its electrons could fill whole bands, but these overlap the next by at least 1.16 eV."]}, "run_times": {"relaxation_and_ground_state": ["The learned potential PET-OMat, first guess at the structure, which DFT may not use (8 atoms): 12 s on 4 vCPUs (AMD EPYC).", "r²SCAN single point, 13 runs (8 atoms): from 13 s (432 k-points, light settings) to 49 s (972 k-points, spin-polarised) on 4 vCPUs (Intel Xeon), summing to 5.3 min.", "r²SCAN single point, 16 runs (spin-polarised): from 7 s (16 atoms, 225 k-points, light settings) to 38 s (16 atoms, 288 k-points, light settings) on 16 vCPUs, summing to 6.2 min.", "r²SCAN relaxation, 4 runs (spin-polarised): from 11 s (8 atoms, 441 k-points, 5 steps) to 33 s (16 atoms, 240 k-points, 9 steps) on 16 vCPUs, summing to 67 s.", "r²SCAN relaxation (8 atoms, 441 k-points, 7 steps): 18 s on 4 vCPUs (Intel Xeon).", "r²SCAN single point with band energies (16 atoms, 578 k-points, bands at 122 k-points, spin-polarised): 65 s on 16 vCPUs (Intel Xeon).", "Together these used 2.6 vCPU-hours."]}}